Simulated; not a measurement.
{"formula": "Rb3NpO4(OH)2·3H2O", "space_group": "C2/c", "property": "spin–orbit splittings at the band edges", "method": {"name": "r²SCAN with spin–orbit coupling", "program": "dft", "known_error": "In our tests on 11 semiconductors with no atom heavier than tellurium, r²SCAN's split-off energies were typically 5% under the measured ones (in Carrier and Wei, arXiv:cond-mat/0403409), while its gaps are usually too narrow, and its spin splittings have had only one test against measurement (Sakano et al., arXiv:1205.3005)."}, "notes": ["The bands, and so the gap, were made self-consistent with spin–orbit coupling, with no atom moved.", "The crystal has an inversion, which with time reversal keeps every level twofold, so no band's spins are split.", "Coordinates of k are in the reciprocal axes of the conventional cell.", "The remaining notes are on the crystal's structure and ground state.", "Where empty 5f levels set the gap, that in r²SCAN can be far narrower than a hybrid functional's, and we haven't tested it against measurement.", "With spin–orbit coupling a gap in r²SCAN is usually too narrow, so it needn't be nearer the real one than the gap without."], "structure": {"cell": {"a": 12.204, "b": 11.001, "c": 7.824, "beta": 92.11}, "sites": [["Rb", "4e", 0, 0.0612, 0.25], ["Rb", "8f", 0.2, 0.4081, 0.4575], ["Np", "4c", 0.25, 0.25, 0], ["O", "4e", 0, 0.5126, 0.25], ["O", "8f", 0.0744, 0.3458, 0.9959], ["O", "8f", 0.0766, 0.1764, 0.5715], ["O", "8f", 0.1872, 0.117, 0.876], ["O", "8f", 0.2211, 0.1745, 0.2079], ["H", "8f", 0.0179, 0.2388, 0.5568], ["H", "8f", 0.0299, 0.4313, 0.842], ["H", "8f", 0.0561, 0.3896, 0.0987], ["H", "8f", 0.1028, 0.1764, 0.6909]], "relaxed_in": "r²SCAN", "starting_structure": "a calculated one from the Materials Project"}, "values": {"r²SCAN_gap_without_the_coupling_eV": 1.91, "r²SCAN_gap_with_the_coupling_eV": 1.55, "valence_top_at": "near k = (0.75, 0, 0.25)", "conduction_bottom_at": "Γ", "valence_spin_splitting_meV": 0, "valence_spin_splitting_coefficient_α_eV_Å": 0, "conduction_spin_splitting_meV": 0, "conduction_spin_splitting_coefficient_α_eV_Å": 0}, "ground_state": {"method": "r²SCAN", "program": "dft", "energy_above_hull_meV_per_atom": 0, "magnetic_order": "none"}, "notes_on_the_results": {"notes": ["Without the coupling, the valence edge at the zone-boundary point k = (0.5, 0.5, −0.5) has three levels within 127 meV. With it, the second pair of levels there lies 50 meV lower than the first, and the third 429 meV lower. The closest fit to one threefold level has a split-off energy of 393 meV. That doesn't count as a value, since without the coupling another level lies only 39 meV beyond them, and may be among those pairs.", "Without the coupling, the conduction edge isn't a threefold level that lies clear of the other bands, so it gets no split-off energy."]}, "run_times": {"this_property": ["r²SCAN+SOC single point with band energies (42 atoms, 16 k-points, with a search for the band edges over many further k-points): 22 min on 16 vCPUs (AMD EPYC)."]}}